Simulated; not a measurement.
{"material": "amorphous HfZnO₃ on GaN", "family": "amorphous insulators on GaN and silicon carbide", "design": {"channel": "GaN", "host": "Zn", "guest": "Hf", "share": 0.5, "nitrogen": 0}, "what": "one periodic stack of amorphous HfZnO₃ and GaN(0001), with two interfaces", "formula": "Ga120Hf24Zn24H18N120O81", "method": "Quenched from the melt with the learned potential PET-MAD, and partly relaxed in r²SCAN with the channel's inner planes held. The barriers use this stack's line-up, HSE06 edges for the channel, and dielectric-dependent PBE0 edges for the vibrating glass. The channel is two mirrored halves, whose backs are capped with hydrogen and face each other across a gap.", "check_against_measurements": {"summary": "Barriers for holes were compared with 18 photoemission values from three groups, mostly of simple oxides on GaN. A change of insulator within one group's values was 0.63 eV off, against 1.03 eV for predicting no change, but among the metal oxides alone it was hardly better than predicting no change. Barriers for electrons failed the same check (1.6 eV off, no better than no change), and oxynitrides, the interface's own dipole and the other properties are unchecked.", "properties": {"barrier for holes": {"bar": "missed, with an error in a change of 0.63 eV, where 0.5 was allowed and predicting no change gives 1.03", "least_change_taken_as_resolved": "0.65 eV"}}, "failed": {"barrier for electrons": "an error in a change of 1.63 eV, against a bar of 0.50 and 1.60 for predicting no change"}}, "known_limit": "Against 12 measured cases on GaN and SiC, ten of this method's conduction edges were within about 0.8 eV, as often high as low. MgO's was about 3 eV too low, and that of an oxide of Al and Ti 1.5 eV too high. So a change in the barrier for electrons between insulators was no better than predicting none.", "caveats": ["By our own rule, a cell is partly crystallised if its cations' strongest Bragg peak is over half a perfect crystal's. Glassy ones have 0.15 to 0.4 of it, and some lie between.", "The hybrid's gaps of these glasses can miss those of real films by about 2 eV either way. Silica's is 9.9 eV against a measured 8.9 (Afanas'ev and Stesmans, 2000), and MgO's barriers on GaN are 2.3 eV for holes and 0.1 for electrons, against a measured 1.2 and 2.8 (Supardan and colleagues, 2019)."], "against_photoemission": "This very pair wasn't compared. In the check's HfO₂ on GaN, the barrier for holes is 0.31 eV above the median of 2 series of measurements (whose values span 1.3 eV). In the check's ZnO on GaN, the barrier for holes is 0.71 eV below one group's measured value. This design may miss by another amount.", "quench_ps": 13.8, "partly_crystallised": false, "strongest_bragg_peak_of_the_cations": 0.237, "barriers_ev": {"electrons": 1.307, "holes": 0.55}, "r2scan_gap_at_one_k_point_ev": 1.979, "largest_force_left_ev_angstrom": 0.076, "structure_from_learned_potential": {"lattice_angstrom": [[9.567, 5.524, 0.0], [-9.567, 5.524, 0.0], [0.0, 0.0, 46.717]], "sites_fractional": [["Ga", 0.9993, 0.4952, 0.6013], ["Ga", 0.1634, 0.831, 0.6006], ["Ga", 0.9977, 0.9941, 0.599], ["Ga", 0.1633, 0.3245, 0.5987], ["Ga", 0.3293, 0.6612, 0.5997], ["Ga", 0.3343, 0.1672, 0.6016], ["Ga", 0.4975, 0.4977, 0.6011], ["Ga", 0.6676, 0.8361, 0.6007], ["Ga", 0.4945, 0.9942, 0.6017], ["Ga", 0.6653, 0.3312, 0.6007], ["Ga", 0.8321, 0.6631, 0.6001], ["Ga", 0.8336, 0.1642, 0.6012], ["N", 0.164, 0.6637, 0.5872], ["N", 0.331, 0.9987, 0.5875], ["N", 0.1663, 0.1601, 0.5863], ["N", 0.3309, 0.4955, 0.5867], ["N", 0.4967, 0.8295, 0.5873], ["N", 0.5005, 0.3333, 0.5872], ["N", 0.6652, 0.6663, 0.5877], ["N", 0.8331, 0.9991, 0.5865], ["N", 0.6632, 0.1621, 0.588], ["N", 0.8331, 0.4961, 0.5872], ["N", 0.9974, 0.8282, 0.5861], ["N", 0.9984, 0.3294, 0.5863], ["Ga", 0.166, 0.6662, 0.5452], ["Ga", 0.3331, 0.0001, 0.5455], ["Ga", 0.1671, 0.1657, 0.5447], ["Ga", 0.3334, 0.4996, 0.5449], ["Ga", 0.4998, 0.8332, 0.5452], ["Ga", 0.5001, 0.3333, 0.5453], ["Ga", 0.6665, 0.6667, 0.5454], ["Ga", 0.8333, 0.0002, 0.5449], ["Ga", 0.6662, 0.1659, 0.5456], ["Ga", 0.8336, 0.4994, 0.5452], ["Ga", 0.9999, 0.8325, 0.5446], ["Ga", 0.9995, 0.3328, 0.5449], ["N", 0.0, 0.5, 0.5313], ["N", 0.1667, 0.8333, 0.5313], ["N", 0.0, 0.0, 0.5313], ["N", 0.1667, 0.3333, 0.5313], ["N", 0.3333, 0.6667, 0.5313], ["N", 0.3333, 0.1667, 0.5313], ["N", 0.5, 0.5, 0.5313], ["N", 0.6667, 0.8333, 0.5313], ["N", 0.5, 0.0, 0.5313], ["N", 0.6667, 0.3333, 0.5313], ["N", 0.8333, 0.6667, 0.5313], ["N", 0.8333, 0.1667, 0.5313], ["Ga", 0.0, 0.5, 0.4894], ["Ga", 0.1667, 0.8333, 0.4894], ["Ga", 0.0, 0.0, 0.4894], ["Ga", 0.1667, 0.3333, 0.4894], ["Ga", 0.3333, 0.6667, 0.4894], ["Ga", 0.3333, 0.1667, 0.4894], ["Ga", 0.5, 0.5, 0.4894], ["Ga", 0.6667, 0.8333, 0.4894], ["Ga", 0.5, 0.0, 0.4894], ["Ga", 0.6667, 0.3333, 0.4894], ["Ga", 0.8333, 0.6667, 0.4894], ["Ga", 0.8333, 0.1667, 0.4894], ["N", 0.1667, 0.6667, 0.4757], ["N", 0.3333, 1.0, 0.4757], ["N", 0.1667, 0.1667, 0.4757], ["N", 0.3333, 0.5, 0.4757], ["N", 0.5, 0.8333, 0.4757], ["N", 0.5, 0.3333, 0.4757], ["N", 0.6667, 0.6667, 0.4757], ["N", 0.8333, 1.0, 0.4757], ["N", 0.6667, 0.1667, 0.4757], ["N", 0.8333, 0.5, 0.4757], ["N", 0.0, 0.8333, 0.4757], ["N", 1.0, 0.3333, 0.4757], ["Ga", 0.1667, 0.6667, 0.4338], ["Ga", 0.3333, 1.0, 0.4338], ["Ga", 0.1667, 0.1667, 0.4338], ["Ga", 0.3333, 0.5, 0.4338], ["Ga", 0.5, 0.8333, 0.4338], ["Ga", 0.5, 0.3333, 0.4338], ["Ga", 0.6667, 0.6667, 0.4338], ["Ga", 0.8333, 1.0, 0.4338], ["Ga", 0.6667, 0.1667, 0.4338], ["Ga", 0.8333, 0.5, 0.4338], ["Ga", 0.0, 0.8333, 0.4338], ["Ga", 1.0, 0.3333, 0.4338], ["N", 0.0, 0.5, 0.4201], ["N", 0.1667, 0.8333, 0.4201], ["N", 0.0, 0.0, 0.4201], ["N", 0.1667, 0.3333, 0.4201], ["N", 0.3333, 0.6667, 0.4201], ["N", 0.3333, 0.1667, 0.4201], ["N", 0.5, 0.5, 0.4201], ["N", 0.6667, 0.8333, 0.4201], ["N", 0.5, 0.0, 0.4201], ["N", 0.6667, 0.3333, 0.4201], ["N", 0.8333, 0.6667, 0.4201], ["N", 0.8333, 0.1667, 0.4201], ["Ga", 0.0, 0.5, 0.3782], ["Ga", 0.1667, 0.8333, 0.3782], ["Ga", 0.0, 0.0, 0.3782], ["Ga", 0.1667, 0.3333, 0.3782], ["Ga", 0.3333, 0.6667, 0.3782], ["Ga", 0.3333, 0.1667, 0.3782], ["Ga", 0.5, 0.5, 0.3782], ["Ga", 0.6667, 0.8333, 0.3782], ["Ga", 0.5, 0.0, 0.3782], ["Ga", 0.6667, 0.3333, 0.3782], ["Ga", 0.8333, 0.6667, 0.3782], ["Ga", 0.8333, 0.1667, 0.3782], ["N", 0.1667, 0.6667, 0.3645], ["N", 0.3333, 1.0, 0.3645], ["N", 0.1667, 0.1667, 0.3645], ["N", 0.3333, 0.5, 0.3645], ["N", 0.5, 0.8333, 0.3645], ["N", 0.5, 0.3333, 0.3645], ["N", 0.6667, 0.6667, 0.3645], ["N", 0.8333, 1.0, 0.3645], ["N", 0.6667, 0.1667, 0.3645], ["N", 0.8333, 0.5, 0.3645], ["N", 0.0, 0.8333, 0.3645], ["N", 1.0, 0.3333, 0.3645], ["H", 0.3333, 1.0, 0.3427], ["H", 0.1667, 0.1667, 0.3427], ["H", 0.3333, 0.5, 0.3427], ["H", 0.5, 0.8333, 0.3427], ["H", 0.6667, 0.6667, 0.3427], ["H", 0.6667, 0.1667, 0.3427], ["H", 0.8333, 0.5, 0.3427], ["H", 0.0, 0.8333, 0.3427], ["H", 1.0, 0.3333, 0.3427], ["Ga", 0.9999, 0.5051, 0.0018], ["Ga", 0.1661, 0.8323, 1.0], ["Ga", 0.0014, 0.0028, 0.9996], ["Ga", 0.1658, 0.336, 0.002], ["Ga", 0.3353, 0.6674, 0.0005], ["Ga", 0.3345, 0.1668, 0.0076], ["Ga", 0.5006, 0.5021, 0.9998], ["Ga", 0.671, 0.8349, 0.9983], ["Ga", 0.5028, 0.9985, 0.9994], ["Ga", 0.6667, 0.3313, 0.9993], ["Ga", 0.828, 0.6624, 0.001], ["Ga", 0.8335, 0.1677, 0.9982], ["N", 0.1696, 0.6694, 0.0145], ["N", 0.334, 0.9987, 0.0135], ["N", 0.1679, 0.168, 0.0145], ["N", 0.3348, 0.5008, 0.014], ["N", 0.5045, 0.8345, 0.0136], ["N", 0.5012, 0.3348, 0.0138], ["N", 0.6657, 0.6679, 0.0141], ["N", 0.8347, 0.0028, 0.0131], ["N", 0.6663, 0.1658, 0.0132], ["N", 0.8292, 0.4969, 0.0147], ["N", 0.999, 0.8329, 0.0128], ["N", 0.9973, 0.3345, 0.014], ["Ga", 0.1674, 0.6668, 0.0559], ["Ga", 0.3337, 0.9978, 0.0563], ["Ga", 0.165, 0.1666, 0.0567], ["Ga", 0.3341, 0.5007, 0.0557], ["Ga", 0.5014, 0.8335, 0.0552], ["Ga", 0.5025, 0.3357, 0.0563], ["Ga", 0.6667, 0.6677, 0.0555], ["Ga", 0.8327, 0.0003, 0.055], ["Ga", 0.6672, 0.1666, 0.055], ["Ga", 0.8327, 0.4994, 0.056], ["Ga", 0.9998, 0.8332, 0.0552], ["Ga", 0.9985, 0.3329, 0.0556], ["N", 0.0, 0.5, 0.0693], ["N", 0.1667, 0.8333, 0.0693], ["N", 0.0, 0.0, 0.0693], ["N", 0.1667, 0.3333, 0.0693], ["N", 0.3333, 0.6667, 0.0693], ["N", 0.3333, 0.1667, 0.0693], ["N", 0.5, 0.5, 0.0693], ["N", 0.6667, 0.8333, 0.0693], ["N", 0.5, 0.0, 0.0693], ["N", 0.6667, 0.3333, 0.0693], ["N", 0.8333, 0.6667, 0.0693], ["N", 0.8333, 0.1667, 0.0693], ["Ga", 0.0, 0.5, 0.1112], ["Ga", 0.1667, 0.8333, 0.1112], ["Ga", 0.0, 0.0, 0.1112], ["Ga", 0.1667, 0.3333, 0.1112], ["Ga", 0.3333, 0.6667, 0.1112], ["Ga", 0.3333, 0.1667, 0.1112], ["Ga", 0.5, 0.5, 0.1112], ["Ga", 0.6667, 0.8333, 0.1112], ["Ga", 0.5, 0.0, 0.1112], ["Ga", 0.6667, 0.3333, 0.1112], ["Ga", 0.8333, 0.6667, 0.1112], ["Ga", 0.8333, 0.1667, 0.1112], ["N", 0.1667, 0.6667, 0.1249], ["N", 0.3333, 1.0, 0.1249], ["N", 0.1667, 0.1667, 0.1249], ["N", 0.3333, 0.5, 0.1249], ["N", 0.5, 0.8333, 0.1249], ["N", 0.5, 0.3333, 0.1249], ["N", 0.6667, 0.6667, 0.1249], ["N", 0.8333, 1.0, 0.1249], ["N", 0.6667, 0.1667, 0.1249], ["N", 0.8333, 0.5, 0.1249], ["N", 0.0, 0.8333, 0.1249], ["N", 1.0, 0.3333, 0.1249], ["Ga", 0.1667, 0.6667, 0.1668], ["Ga", 0.3333, 1.0, 0.1668], ["Ga", 0.1667, 0.1667, 0.1668], ["Ga", 0.3333, 0.5, 0.1668], ["Ga", 0.5, 0.8333, 0.1668], ["Ga", 0.5, 0.3333, 0.1668], ["Ga", 0.6667, 0.6667, 0.1668], ["Ga", 0.8333, 1.0, 0.1668], ["Ga", 0.6667, 0.1667, 0.1668], ["Ga", 0.8333, 0.5, 0.1668], ["Ga", 0.0, 0.8333, 0.1668], ["Ga", 1.0, 0.3333, 0.1668], ["N", 0.0, 0.5, 0.1805], ["N", 0.1667, 0.8333, 0.1805], ["N", 0.0, 0.0, 0.1805], ["N", 0.1667, 0.3333, 0.1805], ["N", 0.3333, 0.6667, 0.1805], ["N", 0.3333, 0.1667, 0.1805], ["N", 0.5, 0.5, 0.1805], ["N", 0.6667, 0.8333, 0.1805], ["N", 0.5, 0.0, 0.1805], ["N", 0.6667, 0.3333, 0.1805], ["N", 0.8333, 0.6667, 0.1805], ["N", 0.8333, 0.1667, 0.1805], ["Ga", 0.0, 0.5, 0.2224], ["Ga", 0.1667, 0.8333, 0.2224], ["Ga", 0.0, 0.0, 0.2224], ["Ga", 0.1667, 0.3333, 0.2224], ["Ga", 0.3333, 0.6667, 0.2224], ["Ga", 0.3333, 0.1667, 0.2224], ["Ga", 0.5, 0.5, 0.2224], ["Ga", 0.6667, 0.8333, 0.2224], ["Ga", 0.5, 0.0, 0.2224], ["Ga", 0.6667, 0.3333, 0.2224], ["Ga", 0.8333, 0.6667, 0.2224], ["Ga", 0.8333, 0.1667, 0.2224], ["N", 0.1667, 0.6667, 0.2361], ["N", 0.3333, 1.0, 0.2361], ["N", 0.1667, 0.1667, 0.2361], ["N", 0.3333, 0.5, 0.2361], ["N", 0.5, 0.8333, 0.2361], ["N", 0.5, 0.3333, 0.2361], ["N", 0.6667, 0.6667, 0.2361], ["N", 0.8333, 1.0, 0.2361], ["N", 0.6667, 0.1667, 0.2361], ["N", 0.8333, 0.5, 0.2361], ["N", 0.0, 0.8333, 0.2361], ["N", 1.0, 0.3333, 0.2361], ["H", 0.3333, 1.0, 0.2579], ["H", 0.1667, 0.1667, 0.2579], ["H", 0.3333, 0.5, 0.2579], ["H", 0.5, 0.8333, 0.2579], ["H", 0.6667, 0.6667, 0.2579], ["H", 0.6667, 0.1667, 0.2579], ["H", 0.8333, 0.5, 0.2579], ["H", 0.0, 0.8333, 0.2579], ["H", 1.0, 0.3333, 0.2579], ["O", 0.0479, 0.3692, 0.9079], ["O", 0.1146, 0.9965, 0.689], ["Hf", 0.1643, 0.4568, 0.662], ["O", 0.7831, 0.5793, 0.8542], ["Hf", 0.8659, 0.9371, 0.9321], ["Hf", 0.9903, 0.6759, 0.937], ["O", 0.0075, 0.1163, 0.909], ["O", 0.0291, 0.5218, 0.7965], ["O", 0.3299, 0.4242, 0.9124], ["O", 0.6501, 0.1405, 0.6834], ["Hf", 0.0206, 0.5453, 0.7138], ["Zn", 0.0925, 0.1906, 0.7828], ["O", 0.3983, 0.0602, 0.7486], ["Hf", 0.1822, 0.2521, 0.929], ["Zn", 0.8485, 0.0006, 0.6591], ["O", 0.7094, 0.8503, 0.7998], ["Hf", 0.4432, 0.4903, 0.8771], ["Zn", 0.655, 0.1619, 0.941], ["O", 0.1791, 0.6689, 0.7439], ["Hf", 0.6533, 0.4775, 0.9353], ["Zn", 0.0997, 0.8925, 0.7868], ["Zn", 0.6833, 0.5139, 0.6596], ["Zn", 0.4842, 0.1452, 0.6623], ["O", 0.1299, 0.6809, 0.8504], ["O", 0.5174, 0.5077, 0.9607], ["Zn", 0.9873, 0.0353, 0.8391], ["O", 0.7661, 0.4077, 0.8098], ["O", 0.9708, 0.3746, 0.7425], ["O", 0.0218, 0.7136, 0.6985], ["Hf", 0.5534, 0.7081, 0.7721], ["Hf", 0.271, 0.0148, 0.716], ["O", 0.3577, 0.6877, 0.9616], ["O", 0.9483, 0.2246, 0.7957], ["Zn", 0.7554, 0.4105, 0.8791], ["O", 0.4632, 0.193, 0.8011], ["O", 0.1723, 0.8239, 0.9601], ["O", 0.2353, 0.3576, 0.6928], ["Hf", 0.8897, 0.1881, 0.8887], ["Zn", 0.7933, 0.0384, 0.7856], ["O", 0.4924, 0.3758, 0.7484], ["O", 0.0019, 0.4626, 0.6404], ["Hf", 0.3389, 0.828, 0.937], ["O", 0.2842, 0.1495, 0.9236], ["Hf", 0.917, 0.922, 0.7252], ["O", 0.9272, 0.1553, 0.8517], ["O", 0.5191, 0.7792, 0.6905], ["O", 0.1855, 0.2782, 0.7485], ["O", 0.7275, 0.3746, 0.7551], ["O", 0.1242, 0.072, 0.8094], ["O", 0.839, 0.5241, 0.914], ["O", 0.09, 0.9348, 0.7457], ["O", 0.9193, 0.0729, 0.7503], ["O", 0.4636, 0.7776, 0.9119], ["O", 0.3438, 0.1851, 0.6413], ["Zn", 0.4009, 0.3521, 0.6735], ["Zn", 0.3142, 0.1607, 0.8275], ["Hf", 0.3665, 0.749, 0.7228], ["O", 0.9932, 0.978, 0.6387], ["Zn", 0.4245, 0.6917, 0.8362], ["O", 0.6413, 0.3168, 0.9598], ["Zn", 0.6317, 0.6863, 0.7068], ["O", 0.6942, 0.1658, 0.8967], ["Hf", 0.4672, 0.0167, 0.7813], ["O", 0.6684, 0.336, 0.6412], ["O", 0.1497, 0.3364, 0.9633], ["O", 0.6654, 0.8562, 0.6405], ["O", 0.8321, 0.1583, 0.6407], ["O", 0.1635, 0.3055, 0.6381], ["Hf", 0.9873, 0.8061, 0.6662], ["O", 0.463, 0.9744, 0.6413], ["O", 0.2995, 0.0321, 0.8575], ["Zn", 0.9937, 0.3633, 0.9478], ["O", 0.1564, 0.6843, 0.9123], ["O", 0.6776, 0.1268, 0.7837], ["O", 0.8253, 0.8073, 0.6881], ["O", 0.5681, 0.6461, 0.8489], ["Hf", 0.8621, 0.3348, 0.781], ["O", 0.4954, 0.9953, 0.9599], ["Zn", 0.509, 0.6783, 0.6547], ["O", 0.3806, 0.3008, 0.861], ["Zn", 0.2163, 0.6615, 0.7849], ["O", 0.4864, 0.858, 0.7578], ["O", 0.3173, 0.6447, 0.6404], ["O", 0.9272, 0.8084, 0.9171], ["Zn", 0.2834, 0.8661, 0.8419], ["O", 0.8115, 0.4405, 0.6959], ["O", 0.6158, 0.6045, 0.9064], ["Hf", 0.5953, 0.3825, 0.7831], ["O", 0.1462, 0.8184, 0.6402], ["O", 0.8387, 0.6584, 0.6397], ["O", 0.8166, 0.6307, 0.962], ["O", 0.7271, 0.7829, 0.7424], ["O", 0.6953, 0.8321, 0.9588], ["O", 0.2947, 0.5441, 0.8647], ["Zn", 0.5942, 0.9585, 0.6691], ["O", 0.4295, 0.6096, 0.7367], ["Hf", 0.7488, 0.7176, 0.8247], ["Zn", 0.1583, 0.1368, 0.6574], ["Zn", 0.5148, 0.6687, 0.9397], ["O", 0.9361, 0.7357, 0.8077], ["O", 0.3804, 0.6511, 0.797], ["O", 0.4203, 0.9898, 0.9054], ["Zn", 0.6233, 0.3698, 0.7187], ["O", 0.3368, 0.8927, 0.6983], ["O", 0.7506, 0.9687, 0.9006], ["O", 0.5004, 0.5086, 0.6411], ["O", 0.4135, 0.1976, 0.6968], ["Hf", 0.9402, 0.5731, 0.8284], ["O", 0.9949, 0.3599, 0.6893], ["O", 0.6106, 0.5729, 0.7928], ["Zn", 0.7986, 0.7155, 0.8847], ["O", 0.0012, 0.5259, 0.9626], ["O", 0.2698, 0.8696, 0.7989], ["O", 0.575, 0.337, 0.9004], ["Hf", 0.563, 0.9449, 0.8873], ["O", 0.9293, 0.4277, 0.8635], ["O", 0.4703, 0.8773, 0.8498], ["O", 0.8606, 0.8585, 0.8543], ["O", 0.5786, 0.4972, 0.6941], ["O", 0.8299, 0.1832, 0.9582], ["O", 0.9289, 0.0792, 0.6968], ["Hf", 0.0312, 0.2482, 0.7224], ["Zn", 0.293, 0.8046, 0.6592], ["Hf", 0.395, 0.1562, 0.8911], ["O", 0.2084, 0.6084, 0.6928], ["Hf", 0.8098, 0.3052, 0.6658], ["O", 0.0158, 0.0323, 0.9611], ["Zn", 0.3587, 0.4103, 0.7311], ["Hf", 0.1266, 0.5452, 0.8806]]}, "structure_after_r2scan": {"lattice_angstrom": [[9.567, 5.524, 0.0], [-9.567, 5.524, 0.0], [0.0, 0.0, 46.717]], "sites_fractional": [["Ga", 0.9987, 0.4944, 0.6009], ["Ga", 0.1633, 0.8301, 0.6008], ["Ga", 0.9985, 0.9944, 0.5989], ["Ga", 0.1633, 0.3245, 0.599], ["Ga", 0.3296, 0.661, 0.5994], ["Ga", 0.3339, 0.1663, 0.6012], ["Ga", 0.4971, 0.4965, 0.601], ["Ga", 0.6674, 0.8359, 0.6003], ["Ga", 0.4933, 0.9934, 0.6016], ["Ga", 0.6657, 0.331, 0.6006], ["Ga", 0.8323, 0.6634, 0.6], ["Ga", 0.8336, 0.1633, 0.6013], ["N", 0.164, 0.6632, 0.5871], ["N", 0.33, 0.9975, 0.5872], ["N", 0.1662, 0.1607, 0.5861], ["N", 0.3308, 0.4949, 0.5866], ["N", 0.4966, 0.8295, 0.587], ["N", 0.5008, 0.3329, 0.587], ["N", 0.665, 0.6658, 0.5875], ["N", 0.8337, 0.9989, 0.5864], ["N", 0.6632, 0.1615, 0.5881], ["N", 0.8332, 0.4964, 0.587], ["N", 0.998, 0.8281, 0.586], ["N", 0.9982, 0.3286, 0.5862], ["Ga", 0.166, 0.6662, 0.5452], ["Ga", 0.3329, 0.9999, 0.5455], ["Ga", 0.167, 0.1659, 0.5447], ["Ga", 0.3333, 0.4994, 0.5449], ["Ga", 0.4996, 0.8333, 0.5452], ["Ga", 0.5001, 0.3334, 0.5453], ["Ga", 0.6664, 0.6667, 0.5455], ["Ga", 0.8334, 0.0003, 0.5449], ["Ga", 0.6661, 0.1658, 0.5458], ["Ga", 0.8336, 0.4995, 0.5452], ["Ga", 1.0, 0.8326, 0.5447], ["Ga", 0.9995, 0.3326, 0.545], ["N", 0.0, 0.5, 0.5313], ["N", 0.1667, 0.8333, 0.5313], ["N", 0.0, 0.0, 0.5313], ["N", 0.1667, 0.3333, 0.5313], ["N", 0.3333, 0.6667, 0.5313], ["N", 0.3333, 0.1667, 0.5313], ["N", 0.5, 0.5, 0.5313], ["N", 0.6667, 0.8333, 0.5313], ["N", 0.5, 0.0, 0.5313], ["N", 0.6667, 0.3333, 0.5313], ["N", 0.8333, 0.6667, 0.5313], ["N", 0.8333, 0.1667, 0.5313], ["Ga", 0.0, 0.5, 0.4894], ["Ga", 0.1667, 0.8333, 0.4894], ["Ga", 0.0, 0.0, 0.4894], ["Ga", 0.1667, 0.3333, 0.4894], ["Ga", 0.3333, 0.6667, 0.4894], ["Ga", 0.3333, 0.1667, 0.4894], ["Ga", 0.5, 0.5, 0.4894], ["Ga", 0.6667, 0.8333, 0.4894], ["Ga", 0.5, 0.0, 0.4894], ["Ga", 0.6667, 0.3333, 0.4894], ["Ga", 0.8333, 0.6667, 0.4894], ["Ga", 0.8333, 0.1667, 0.4894], ["N", 0.1667, 0.6667, 0.4757], ["N", 0.3333, 1.0, 0.4757], ["N", 0.1667, 0.1667, 0.4757], ["N", 0.3333, 0.5, 0.4757], ["N", 0.5, 0.8333, 0.4757], ["N", 0.5, 0.3333, 0.4757], ["N", 0.6667, 0.6667, 0.4757], ["N", 0.8333, 1.0, 0.4757], ["N", 0.6667, 0.1667, 0.4757], ["N", 0.8333, 0.5, 0.4757], ["N", 0.0, 0.8333, 0.4757], ["N", 1.0, 0.3333, 0.4757], ["Ga", 0.1667, 0.6667, 0.4338], ["Ga", 0.3333, 1.0, 0.4338], ["Ga", 0.1667, 0.1667, 0.4338], ["Ga", 0.3333, 0.5, 0.4338], ["Ga", 0.5, 0.8333, 0.4338], ["Ga", 0.5, 0.3333, 0.4338], ["Ga", 0.6667, 0.6667, 0.4338], ["Ga", 0.8333, 1.0, 0.4338], ["Ga", 0.6667, 0.1667, 0.4338], ["Ga", 0.8333, 0.5, 0.4338], ["Ga", 0.0, 0.8333, 0.4338], ["Ga", 1.0, 0.3333, 0.4338], ["N", 0.0, 0.5, 0.4201], ["N", 0.1667, 0.8333, 0.4201], ["N", 0.0, 0.0, 0.4201], ["N", 0.1667, 0.3333, 0.4201], ["N", 0.3333, 0.6667, 0.4201], ["N", 0.3333, 0.1667, 0.4201], ["N", 0.5, 0.5, 0.4201], ["N", 0.6667, 0.8333, 0.4201], ["N", 0.5, 0.0, 0.4201], ["N", 0.6667, 0.3333, 0.4201], ["N", 0.8333, 0.6667, 0.4201], ["N", 0.8333, 0.1667, 0.4201], ["Ga", 0.0, 0.5, 0.3782], ["Ga", 0.1667, 0.8333, 0.3782], ["Ga", 0.0, 0.0, 0.3782], ["Ga", 0.1667, 0.3333, 0.3782], ["Ga", 0.3333, 0.6667, 0.3782], ["Ga", 0.3333, 0.1667, 0.3782], ["Ga", 0.5, 0.5, 0.3782], ["Ga", 0.6667, 0.8333, 0.3782], ["Ga", 0.5, 0.0, 0.3782], ["Ga", 0.6667, 0.3333, 0.3782], ["Ga", 0.8333, 0.6667, 0.3782], ["Ga", 0.8333, 0.1667, 0.3782], ["N", 0.1667, 0.6667, 0.3645], ["N", 0.3333, 1.0, 0.3645], ["N", 0.1667, 0.1667, 0.3645], ["N", 0.3333, 0.5, 0.3645], ["N", 0.5, 0.8333, 0.3645], ["N", 0.5, 0.3333, 0.3645], ["N", 0.6667, 0.6667, 0.3645], ["N", 0.8333, 1.0, 0.3645], ["N", 0.6667, 0.1667, 0.3645], ["N", 0.8333, 0.5, 0.3645], ["N", 0.0, 0.8333, 0.3645], ["N", 1.0, 0.3333, 0.3645], ["H", 0.3333, 1.0, 0.3427], ["H", 0.1667, 0.1667, 0.3427], ["H", 0.3333, 0.5, 0.3427], ["H", 0.5, 0.8333, 0.3427], ["H", 0.6667, 0.6667, 0.3427], ["H", 0.6667, 0.1667, 0.3427], ["H", 0.8333, 0.5, 0.3427], ["H", 0.0, 0.8333, 0.3427], ["H", 1.0, 0.3333, 0.3427], ["Ga", 0.002, 0.5092, 0.0013], ["Ga", 0.1682, 0.8359, 1.0], ["Ga", 1.0, 0.0023, 0.0005], ["Ga", 0.1675, 0.3387, 0.0018], ["Ga", 0.3373, 0.6716, 0.9996], ["Ga", 0.3352, 0.1696, 0.0068], ["Ga", 0.503, 0.506, 0.9993], ["Ga", 0.6722, 0.8383, 0.9971], ["Ga", 0.505, 0.0028, 0.9996], ["Ga", 0.6681, 0.3352, 0.9991], ["Ga", 0.8309, 0.6668, 0.0007], ["Ga", 0.8346, 0.1713, 0.9981], ["N", 0.1719, 0.6726, 0.0144], ["N", 0.3357, 0.0023, 0.0137], ["N", 0.1684, 0.1704, 0.0143], ["N", 0.3367, 0.5045, 0.0136], ["N", 0.5062, 0.8377, 0.0133], ["N", 0.5021, 0.3377, 0.0136], ["N", 0.6679, 0.6719, 0.0137], ["N", 0.834, 0.0055, 0.0132], ["N", 0.6683, 0.1702, 0.0133], ["N", 0.8312, 0.5004, 0.0144], ["N", 0.0011, 0.8344, 0.0135], ["N", 0.9994, 0.3381, 0.0137], ["Ga", 0.1678, 0.6672, 0.0557], ["Ga", 0.3338, 0.9984, 0.0561], ["Ga", 0.1653, 0.1669, 0.0565], ["Ga", 0.3344, 0.5015, 0.0553], ["Ga", 0.5018, 0.8338, 0.0549], ["Ga", 0.5025, 0.3361, 0.056], ["Ga", 0.6671, 0.6684, 0.0552], ["Ga", 0.8319, 0.0004, 0.0548], ["Ga", 0.6674, 0.1672, 0.055], ["Ga", 0.8329, 0.4999, 0.0557], ["Ga", 0.9999, 0.833, 0.0553], ["Ga", 0.9986, 0.3334, 0.0554], ["N", 0.0, 0.5, 0.0693], ["N", 0.1667, 0.8333, 0.0693], ["N", 0.0, 0.0, 0.0693], ["N", 0.1667, 0.3333, 0.0693], ["N", 0.3333, 0.6667, 0.0693], ["N", 0.3333, 0.1667, 0.0693], ["N", 0.5, 0.5, 0.0693], ["N", 0.6667, 0.8333, 0.0693], ["N", 0.5, 0.0, 0.0693], ["N", 0.6667, 0.3333, 0.0693], ["N", 0.8333, 0.6667, 0.0693], ["N", 0.8333, 0.1667, 0.0693], ["Ga", 0.0, 0.5, 0.1112], ["Ga", 0.1667, 0.8333, 0.1112], ["Ga", 0.0, 0.0, 0.1112], ["Ga", 0.1667, 0.3333, 0.1112], ["Ga", 0.3333, 0.6667, 0.1112], ["Ga", 0.3333, 0.1667, 0.1112], ["Ga", 0.5, 0.5, 0.1112], ["Ga", 0.6667, 0.8333, 0.1112], ["Ga", 0.5, 0.0, 0.1112], ["Ga", 0.6667, 0.3333, 0.1112], ["Ga", 0.8333, 0.6667, 0.1112], ["Ga", 0.8333, 0.1667, 0.1112], ["N", 0.1667, 0.6667, 0.1249], ["N", 0.3333, 1.0, 0.1249], ["N", 0.1667, 0.1667, 0.1249], ["N", 0.3333, 0.5, 0.1249], ["N", 0.5, 0.8333, 0.1249], ["N", 0.5, 0.3333, 0.1249], ["N", 0.6667, 0.6667, 0.1249], ["N", 0.8333, 1.0, 0.1249], ["N", 0.6667, 0.1667, 0.1249], ["N", 0.8333, 0.5, 0.1249], ["N", 0.0, 0.8333, 0.1249], ["N", 1.0, 0.3333, 0.1249], ["Ga", 0.1667, 0.6667, 0.1668], ["Ga", 0.3333, 1.0, 0.1668], ["Ga", 0.1667, 0.1667, 0.1668], ["Ga", 0.3333, 0.5, 0.1668], ["Ga", 0.5, 0.8333, 0.1668], ["Ga", 0.5, 0.3333, 0.1668], ["Ga", 0.6667, 0.6667, 0.1668], ["Ga", 0.8333, 1.0, 0.1668], ["Ga", 0.6667, 0.1667, 0.1668], ["Ga", 0.8333, 0.5, 0.1668], ["Ga", 0.0, 0.8333, 0.1668], ["Ga", 1.0, 0.3333, 0.1668], ["N", 0.0, 0.5, 0.1805], ["N", 0.1667, 0.8333, 0.1805], ["N", 0.0, 0.0, 0.1805], ["N", 0.1667, 0.3333, 0.1805], ["N", 0.3333, 0.6667, 0.1805], ["N", 0.3333, 0.1667, 0.1805], ["N", 0.5, 0.5, 0.1805], ["N", 0.6667, 0.8333, 0.1805], ["N", 0.5, 0.0, 0.1805], ["N", 0.6667, 0.3333, 0.1805], ["N", 0.8333, 0.6667, 0.1805], ["N", 0.8333, 0.1667, 0.1805], ["Ga", 0.0, 0.5, 0.2224], ["Ga", 0.1667, 0.8333, 0.2224], ["Ga", 0.0, 0.0, 0.2224], ["Ga", 0.1667, 0.3333, 0.2224], ["Ga", 0.3333, 0.6667, 0.2224], ["Ga", 0.3333, 0.1667, 0.2224], ["Ga", 0.5, 0.5, 0.2224], ["Ga", 0.6667, 0.8333, 0.2224], ["Ga", 0.5, 0.0, 0.2224], ["Ga", 0.6667, 0.3333, 0.2224], ["Ga", 0.8333, 0.6667, 0.2224], ["Ga", 0.8333, 0.1667, 0.2224], ["N", 0.1667, 0.6667, 0.2361], ["N", 0.3333, 1.0, 0.2361], ["N", 0.1667, 0.1667, 0.2361], ["N", 0.3333, 0.5, 0.2361], ["N", 0.5, 0.8333, 0.2361], ["N", 0.5, 0.3333, 0.2361], ["N", 0.6667, 0.6667, 0.2361], ["N", 0.8333, 1.0, 0.2361], ["N", 0.6667, 0.1667, 0.2361], ["N", 0.8333, 0.5, 0.2361], ["N", 0.0, 0.8333, 0.2361], ["N", 1.0, 0.3333, 0.2361], ["H", 0.3333, 1.0, 0.2579], ["H", 0.1667, 0.1667, 0.2579], ["H", 0.3333, 0.5, 0.2579], ["H", 0.5, 0.8333, 0.2579], ["H", 0.6667, 0.6667, 0.2579], ["H", 0.6667, 0.1667, 0.2579], ["H", 0.8333, 0.5, 0.2579], ["H", 0.0, 0.8333, 0.2579], ["H", 1.0, 0.3333, 0.2579], ["O", 0.069, 0.3868, 0.9079], ["O", 0.1159, 0.9958, 0.6891], ["Hf", 0.1658, 0.4619, 0.6618], ["O", 0.7945, 0.5917, 0.8536], ["Hf", 0.8695, 0.9444, 0.9316], ["Hf", 0.9991, 0.6892, 0.9364], ["O", 0.0109, 0.135, 0.9129], ["O", 0.0472, 0.5368, 0.7977], ["O", 0.3551, 0.4771, 0.9128], ["O", 0.6473, 0.1407, 0.6824], ["Hf", 0.0248, 0.5528, 0.7144], ["Zn", 0.1043, 0.1959, 0.7818], ["O", 0.4134, 0.0774, 0.7477], ["Hf", 0.1978, 0.2967, 0.9258], ["Zn", 0.8503, 0.9977, 0.6596], ["O", 0.7246, 0.8669, 0.7987], ["Hf", 0.4615, 0.5152, 0.876], ["Zn", 0.6586, 0.1741, 0.9404], ["O", 0.1883, 0.6764, 0.7437], ["Hf", 0.6628, 0.4914, 0.935], ["Zn", 0.1156, 0.9058, 0.7867], ["Zn", 0.6842, 0.5138, 0.659], ["Zn", 0.4808, 0.1451, 0.6625], ["O", 0.1444, 0.7009, 0.8506], ["O", 0.5217, 0.5127, 0.9603], ["Zn", 0.0145, 0.0526, 0.8391], ["O", 0.7828, 0.4165, 0.8109], ["O", 0.9891, 0.3858, 0.7427], ["O", 0.0097, 0.7142, 0.7], ["Hf", 0.569, 0.7253, 0.7711], ["Hf", 0.2784, 0.0267, 0.7163], ["O", 0.3606, 0.6972, 0.9608], ["O", 0.9639, 0.2346, 0.7957], ["Zn", 0.7666, 0.4131, 0.8799], ["O", 0.4848, 0.2115, 0.8006], ["O", 0.1789, 0.8338, 0.9603], ["O", 0.2422, 0.3744, 0.6929], ["Hf", 0.9067, 0.2039, 0.888], ["Zn", 0.8065, 0.0535, 0.7835], ["O", 0.5168, 0.3879, 0.7482], ["O", 0.0004, 0.4614, 0.6398], ["Hf", 0.3477, 0.8426, 0.9367], ["O", 0.2873, 0.1817, 0.9211], ["Hf", 0.931, 0.9345, 0.7241], ["O", 0.9799, 0.1888, 0.8534], ["O", 0.5188, 0.7826, 0.6894], ["O", 0.202, 0.2835, 0.7475], ["O", 0.7681, 0.42, 0.756], ["O", 0.1448, 0.085, 0.8084], ["O", 0.849, 0.5338, 0.914], ["O", 0.1022, 0.9467, 0.7456], ["O", 0.9356, 0.0848, 0.7493], ["O", 0.4722, 0.7986, 0.9108], ["O", 0.3436, 0.1831, 0.6404], ["Zn", 0.4048, 0.3628, 0.6746], ["Zn", 0.3349, 0.1829, 0.8264], ["Hf", 0.3737, 0.7578, 0.7224], ["O", 0.9974, 0.9801, 0.6384], ["Zn", 0.4441, 0.7167, 0.8355], ["O", 0.6478, 0.3287, 0.9596], ["Zn", 0.6411, 0.7012, 0.7057], ["O", 0.7109, 0.1912, 0.8946], ["Hf", 0.4836, 0.0346, 0.7801], ["O", 0.6733, 0.3395, 0.6408], ["O", 0.1548, 0.3433, 0.9631], ["O", 0.6646, 0.8567, 0.6398], ["O", 0.8329, 0.1568, 0.6408], ["O", 0.1657, 0.3088, 0.6384], ["Hf", 0.9888, 0.8075, 0.666], ["O", 0.459, 0.9729, 0.6409], ["O", 0.3109, 0.0509, 0.8568], ["Zn", 0.9931, 0.3701, 0.9473], ["O", 0.1664, 0.7007, 0.9119], ["O", 0.6945, 0.1468, 0.7811], ["O", 0.8294, 0.8242, 0.6862], ["O", 0.5858, 0.6673, 0.8481], ["Hf", 0.8846, 0.352, 0.7814], ["O", 0.5002, 0.0072, 0.9603], ["Zn", 0.5105, 0.6786, 0.6543], ["O", 0.3901, 0.3218, 0.8609], ["Zn", 0.2313, 0.6765, 0.7849], ["O", 0.4995, 0.8727, 0.756], ["O", 0.3189, 0.644, 0.6398], ["O", 0.9387, 0.8213, 0.9159], ["Zn", 0.2966, 0.8859, 0.8409], ["O", 0.8137, 0.4421, 0.6954], ["O", 0.6324, 0.6216, 0.9056], ["Hf", 0.6215, 0.4044, 0.7837], ["O", 0.145, 0.8152, 0.6403], ["O", 0.8396, 0.6615, 0.6395], ["O", 0.8252, 0.6444, 0.9616], ["O", 0.7392, 0.7962, 0.7411], ["O", 0.6937, 0.8383, 0.9575], ["O", 0.3118, 0.5667, 0.8631], ["Zn", 0.5955, 0.961, 0.6673], ["O", 0.4411, 0.6204, 0.7365], ["Hf", 0.7658, 0.7366, 0.8237], ["Zn", 0.162, 0.1386, 0.6575], ["Zn", 0.5081, 0.6684, 0.9376], ["O", 0.9501, 0.748, 0.8073], ["O", 0.3992, 0.6719, 0.7964], ["O", 0.4331, 0.0147, 0.9063], ["Zn", 0.6559, 0.4075, 0.7199], ["O", 0.3395, 0.9009, 0.6989], ["O", 0.7602, 0.9868, 0.8983], ["O", 0.502, 0.5081, 0.6409], ["O", 0.4049, 0.2043, 0.6953], ["Hf", 0.9536, 0.5869, 0.8291], ["O", 0.9984, 0.3678, 0.6894], ["O", 0.627, 0.5895, 0.7922], ["Zn", 0.8157, 0.7299, 0.8833], ["O", 0.0073, 0.5353, 0.9623], ["O", 0.2877, 0.8857, 0.7979], ["O", 0.5818, 0.3507, 0.9006], ["Hf", 0.5737, 0.9682, 0.887], ["O", 0.9485, 0.4456, 0.8639], ["O", 0.4866, 0.9018, 0.8492], ["O", 0.8786, 0.877, 0.8532], ["O", 0.5877, 0.5112, 0.6938], ["O", 0.8312, 0.1924, 0.9583], ["O", 0.9468, 0.0946, 0.6958], ["Hf", 0.0488, 0.2618, 0.7215], ["Zn", 0.2914, 0.8031, 0.6603], ["Hf", 0.4009, 0.1753, 0.8907], ["O", 0.2074, 0.6215, 0.6913], ["Hf", 0.8113, 0.3046, 0.6658], ["O", 0.0043, 0.014, 0.9625], ["Zn", 0.3776, 0.4218, 0.7333], ["Hf", 0.1451, 0.5663, 0.88]]}, "definitions": "The barrier for holes is the channel's valence edge less the insulator's, and that for electrons is the insulator's conduction edge less the channel's. By our own rule, the glass's valence edge passes over one filled level for every 20 anions, which in oxides usually puts it 0.2 to 0.7 eV under the highest, and with nitrogen can put it further. Its conduction edge passes over up to as many empty levels that are spread over fewer than ten atoms.", "run_times": ["r²SCAN and HSE06 on the channel's crystal (4 atoms): 11 s on 16 vCPUs (Intel Xeon).", "melt, quench and vibrations of the glass with PET-MAD, 6 runs (115 atoms): 2,592 to 3,859 s each on 4 vCPUs (AMD EPYC).", "r²SCAN relaxation of the glass in the DFT code, 6 runs (115 atoms): 152 to 586 s each on 16 vCPUs (AMD EPYC, Intel Xeon).", "levels of the glass in the DFT code, once with HSE06 and twice with dielectric-dependent PBE0, 6 runs (115 atoms): 566 to 1,072 s each on 16 vCPUs (AMD EPYC, Intel Xeon).", "melt and quench of the insulator on the channel with PET-MAD, 10 runs (297 atoms): 714 to 2,907 s each on 16 vCPUs (AMD EPYC, Intel Xeon).", "r²SCAN relaxation of the stack in the DFT code, 10 runs (387 atoms): 479 to 3,977 s each on 16 vCPUs (AMD EPYC, Intel Xeon)."]}